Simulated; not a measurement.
{"formula": "Na3MnTi2Se6", "space_group": "P-1", "property": "Bader charges", "method": {"name": "r²SCAN, with Bader's analysis of the density", "program": "our DFT code", "known_error": "In our tests on over 100 crystals, our DFT code's and VASP's mean charges of an element differed by 0.01 e in the median, and by about 0.3 e at most, in perchlorates, where our DFT code's match a calculation with all the electrons."}, "notes": ["A Bader charge is not an oxidation state: in a salt it's usually smaller, and in an alloy it also counts how the atoms share the space.", "Our own script averages the atoms' charges, and gives any maximum of the density on a bond between two like atoms of a non-metal or metalloid to those atoms.", "The remaining notes are on the crystal's structure and ground state.", "r²SCAN can choose the wrong magnetic order, or give one to a crystal that really has none."], "caution": "The crystal's structure or ground state is in some doubt; see the notes after the results.", "structure": {"cell": {"a": 6.596, "b": 6.599, "c": 7.196, "alpha": 81.4, "beta": 72.17, "gamma": 60.42}, "sites": [["Na", "1a", 0, 0, 0], ["Na", "2i", 0.3499, 0.3207, 0.9982], ["Mn", "1f", 0.5, 0, 0.5], ["Ti", "2i", 0.1545, 0.6518, 0.4991], ["Se", "2i", 0.0804, 0.3452, 0.7256], ["Se", "2i", 0.2253, 0.0016, 0.2942], ["Se", "2i", 0.4314, 0.6576, 0.7063]], "relaxed_in": "r²SCAN", "starting_structure": "a calculated one from the Alexandria database"}, "values": {"mean_charges_e": {"Na": 0.85, "Mn": 1.2, "Ti": 1.71, "Se": -1.2}, "mean_basin_volumes_Å3": {"Na": 9.3, "Mn": 12.3, "Ti": 10.3, "Se": 33.1}}, "ground_state": {"method": "r²SCAN", "program": "our DFT code", "energy_above_hull_meV_per_atom": 3, "magnetic_order": "ferromagnetic", "kind_of_order_is_decided_in_this_method": false}, "notes_on_the_results": {"notes": ["The remaining notes are on the crystal's structure and ground state.", "The crystal's relaxation began in space group C2/m with 12 atoms in the primitive cell, and didn't keep that symmetry.", "The magnetic order is undecided, since the lowest states are too close to rank with confidence.", "The gap depends on the order: in r²SCAN and on the same k-points, another state, with opposed spins and no net moment, has a gap that is 0.12 eV wider.", "Without a U, the gap in r²SCAN of a compound with moments on an open d shell can be several times too narrow."]}, "run_times": {"this_property": ["Our DFT code, r²SCAN single point with Bader charges (24 atoms, 90 k-points, spin-polarised): 51 s on 16 vCPUs (AMD EPYC)."]}}